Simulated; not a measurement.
{"formula": "SrZrWO6", "space_group": "P-31c", "property": "Seebeck coefficient against doping and temperature", "of": {"carriers": "holes"}, "method": {"name": "Boltzmann equation at a constant relaxation time, on r²SCAN's bands with spin–orbit coupling", "program": "The DFT code and BoltzTraP2 26.3.1", "known_error": "In our only tests with gaps over 1 eV in r²SCAN, on three oxides and TiCoSb, whose gaps reach 2.2 eV, it fell short of all 14 measured coefficients, typically by a third. Our checks add no k-points between the lines that a note describes, so a value can occasionally be off by several times what they show, above all where many bands cross near an edge, as in a supercell."}, "notes": ["Each mass is that of one parabolic band with as many holes and the same conductivity or Seebeck coefficient.", "The values without an axis are for grains of all orientations side by side.", "While one sign of carrier conducts, the coefficient depends on how the relaxation time changes with energy, and not on its length. The second set of values has scattering in proportion to the density of states, which in doped crystals missed measurements by more, nearly always falling short, and sometimes had the wrong sign.", "Doping only moves the Fermi level in the static crystal's bands, which is crude at 10²¹ per cm³. Phonon drag and polarons are left out, and whether the crystal can be so doped or so heated isn't calculated.", "The remaining notes are on the crystal's structure and ground state.", "In a wide-gap oxide of Ti, V, Nb, Ta, Mo or W, the gap in r²SCAN is typically 0 to 15% below the measured edge of absorption, by our tests."], "caution": "Some of these results are doubtful; see the notes after them.", "values": {"net_doping_per_cm3": [1e+18, 1e+19, 1e+20, 1e+21], "seebeck_coefficient_microvolt_per_K": {"300 K": [716, 518, 321, 134], "600 K": [787, 589, 391, 195], "900 K": [831, 632, 434, 237]}, "seebeck_coefficient_with_scattering_by_density_of_states_microvolt_per_K": {"300 K": [666, 468, 270, 84], "600 K": [742, 544, 346, 151], "900 K": [790, 592, 394, 197]}, "seebeck_coefficient_by_axis_microvolt_per_K": {"a": {"300 K": [715, 517, 320, 132], "600 K": [787, 589, 391, 195], "900 K": [835, 636, 438, 242]}, "c": {"300 K": [719, 520, 324, 138], "600 K": [787, 589, 391, 194], "900 K": [null, null, null, null]}}, "conductivity_over_relaxation_time_1e18_per_ohm_m_s": {"300 K": [0.0083, 0.083, 0.82, 7.1], "600 K": [0.0051, 0.051, 0.5, 4.5], "900 K": [0.0034, 0.034, 0.34, 3.1]}, "conductivity_over_relaxation_time_by_axis_1e18_per_ohm_m_s": {"a": {"300 K": [0.0081, 0.081, 0.8, 6.9], "600 K": [0.0049, 0.049, 0.48, 4.3], "900 K": [0.0033, 0.033, 0.32, 3.0]}, "c": {"300 K": [0.0088, 0.088, 0.87, 7.7], "600 K": [0.0055, 0.055, 0.54, 4.9], "900 K": [null, null, null, null]}}, "fermi_level_below_the_valence_band_top_eV": {"300 K": [-0.16, -0.1, -0.04, 0.04], "600 K": [-0.38, -0.26, -0.14, -0.01], "900 K": [-0.62, -0.44, -0.26, -0.08]}, "conductivity_mass_in_electron_masses": {"300 K": [3.4, 3.4, 3.4, 3.9], "600 K": [5.5, 5.5, 5.6, 6.3], "900 K": [8.3, 8.3, 8.4, 9.1]}, "seebeck_mass_in_electron_masses": {"300 K": [5.6, 5.6, 5.6, 5.2], "600 K": [4.9, 4.9, 4.8, 4.6], "900 K": [4.5, 4.5, 4.5, 4.4]}, "highest_power_factor_over_relaxation_time_1e10_W_per_m_K2_s": {"300 K": 14, "600 K": 17, "900 K": 17}, "doping_at_that_power_factor_per_cm3": {"300 K": 6e+20, "600 K": 1e+21, "900 K": 1e+21}, "seebeck_coefficient_at_that_power_factor_microvolt_per_K": {"300 K": 172, "600 K": 195, "900 K": 237}, "gap_of_these_bands_eV": 3.9}, "structure": {"cell": {"a": 5.379, "c": 10.501}, "sites": [["Sr", "2b", 0, 0, 0], ["Zr", "2c", "1/3", "2/3", 0.25], ["W", "2d", "2/3", "1/3", 0.25], ["O", "12i", 0.0231, 0.3895, 0.6465]], "relaxed_in": "r²SCAN", "starting_structure": "a calculated one from the Alexandria database"}, "ground_state": {"method": "r²SCAN", "program": "dft", "energy_above_hull_meV_per_atom": 105, "magnetic_order": "none"}, "notes_on_the_results": {"notes": ["The bands have a gap of 3.90 eV, against a gap of 3.98 eV without spin–orbit coupling.", "Within 0.3 eV of their top, the valence bands have maxima at M (3 valleys), at Γ (one valley, 0.06 eV lower), at L (3 valleys, 0.10 eV lower), at Γ (one valley, 0.11 eV lower) and further off at other points. Valleys with a barrier of under 15 meV between them count as one. Where two bands cross, the interpolation can make the crossing look like a valley.", "The sums count the calculated bands' states within 1.2 eV of the band edges, with BoltzTraP2's limit on the Fermi function's argument (fd._FD_XMAX) set to 60. For the second set, our script finds the mean squared velocity at each energy in bins of 0.005 meV, on up to eight randomly shifted k-meshes.", "BoltzTraP2 interpolated the bands from 109 k-points that symmetry leaves distinct, and misses further points near the edges by about 3 meV. The crystal's lattice planes lie up to 10.5 Å apart, so each k-point near a band edge was put on a line of 16 across the zone, at right angles to those planes. As a check, the sums were repeated with lines of half as many, and with a Fourier series that is smoother from one line to the next, each time with other random shifts. That changes the given tables of Seebeck coefficients and conductivities by 5% or less, with a coefficient's size taken as at least 86 μV/K and at most 500. Any that it changes by over 5%, or doesn't give, is null, as is an axis's coefficient wherever its conductivity is. So is any mass or power factor that rests on one, or itself changes by over 10%, or whose best doping isn't settled.", "The highest power factor is sought among the dopings of 10¹⁷ to 10²¹ per cm³ that give the coefficient the carriers' own sign, and leave the Fermi level within 0.5 eV of the gap. At 600 and 900 K it is still rising at one of those limits."]}, "run_times": {"this_property": ["r²SCAN+SOC single point with band energies, 2 runs (18 atoms, 48 k-points): 21 s (bands at 28 k-points) and 26 s (bands at 35 k-points) on 16 vCPUs (Intel Xeon).", "r²SCAN+SOC single point with band energies (18 atoms, 48 k-points, bands at 84 k-points): 77 s on 16 vCPUs (Intel Xeon).", "BoltzTraP2, band interpolation and Boltzmann transport, 3 runs (18 atoms, 21 bands): from 36 s to 62 s (both of those: 109 irreducible k-points) on 4 vCPUs (AMD EPYC), summing to 2.6 min.", "BoltzTraP2, band interpolation and search for valleys (18 atoms, 21 bands, 31 irreducible k-points): 2 s on 4 vCPUs (AMD EPYC).", "Together these used 43 vCPU-minutes."]}}